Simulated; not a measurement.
{"formula": "AgCrHfS4", "space_group": "P2/m", "property": "Bader charges", "method": {"name": "r²SCAN, with Bader's analysis of the density", "program": "our DFT code", "known_error": "In our tests on over 100 crystals, our DFT code's and VASP's mean charges of an element differed by 0.01 e in the median, and by about 0.3 e at most, in perchlorates, where our DFT code's match a calculation with all the electrons."}, "notes": ["Sites are numbered by element in the order of the structure's list, and are given only where an element's atoms differ by 0.05 e or more.", "A Bader charge is not an oxidation state: in a salt it's usually smaller, and in an alloy it also counts how the atoms share the space.", "Our own script averages the atoms' charges, and gives any maximum of the density on a bond between two like atoms of a non-metal or metalloid to those atoms.", "The values leave out spin–orbit coupling.", "The remaining notes are on the crystal's structure and ground state.", "r²SCAN can choose the wrong magnetic order, or give one to a crystal that really has none."], "caution": "The crystal's structure or ground state is in some doubt; see the notes after the results.", "values": {"mean_charges_e": {"Ag": 0.56, "Cr": 1.4, "Hf": 2.24, "S": -1.05}, "charges_of_unlike_sites_e": {"S1": -1.08, "S2": -1.03}, "mean_basin_volumes_Å3": {"Ag": 18.6, "Cr": 9.7, "Hf": 12.0, "S": 25.5}}, "structure": {"cell": {"a": 6.148, "b": 3.594, "c": 6.464, "beta": 90.88}, "sites": [["Ag", "1a", 0, 0, 0], ["Cr", "1c", 0, 0, 0.5], ["Hf", "1h", 0.5, 0.5, 0.5], ["S", "2m", 0.3226, 0, 0.2795], ["S", "2n", 0.1581, 0.5, 0.7131]], "relaxed_in": "r²SCAN", "starting_structure": "a calculated one from the Materials Project"}, "ground_state": {"method": "r²SCAN", "program": "our DFT code", "energy_above_hull_meV_per_atom": 24, "magnetic_order": "antiferromagnetic"}, "notes_on_the_results": {"notes": ["The remaining notes are on the crystal's structure and ground state.", "Another structure of this formula, one from the Materials Project in space group Imma, lies 20 meV per atom below the crystal.", "Without a U, the gap in r²SCAN of a compound with moments on an open d shell can be several times too narrow."]}, "run_times": {"this_property": ["Our DFT code, r²SCAN single point with Bader charges (14 atoms, 126 k-points, spin-polarised): 16 s on 16 vCPUs (AMD EPYC)."]}}